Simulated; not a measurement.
{"formula": "Tl4SnS3", "space_group": "P4/ncc", "property": "Bader charges", "method": {"name": "r²SCAN+rVV10, with Bader's analysis of the density", "program": "our DFT code", "known_error": "In our tests on over 100 crystals, our DFT code's and VASP's mean charges of an element differed by 0.01 e in the median, and by about 0.3 e at most, in perchlorates, where our DFT code's match a calculation with all the electrons."}, "notes": ["A Bader charge is not an oxidation state: in a salt it's usually smaller, and in an alloy it also counts how the atoms share the space.", "Our own script averages the atoms' charges, and gives any maximum of the density on a bond between two like atoms of a non-metal or metalloid to those atoms.", "The values leave out spin–orbit coupling.", "The remaining notes are on the crystal's structure and ground state.", "Without spin–orbit coupling, a narrow gap in r²SCAN+rVV10 of a compound of Sb, Te, Hg or Tl can be too wide as well as too narrow.", "With spin–orbit coupling a gap in r²SCAN+rVV10 is usually too narrow, so it needn't be nearer the real one than the gap without."], "caution": "The crystal's structure or ground state is in some doubt; see the notes after the results.", "values": {"mean_charges_e": {"Tl": 0.51, "Sn": 0.95, "S": -1.0}, "mean_basin_volumes_Å3": {"Tl": 28.4, "Sn": 23.7, "S": 26.6}}, "structure": {"origin_choice": 2, "cell": {"a": 7.972, "c": 13.669}, "sites": [["Tl", "16g", 0.0948, 0.6019, 0.1019], ["Sn", "4c", 0.25, 0.25, 0.24], ["S", "4c", 0.25, 0.25, 0.4234], ["S", "8f", 0.0826, 0.9174, 0.25]], "relaxed_in": "r²SCAN+rVV10", "starting_structure": "a calculated one from the Materials Project"}, "ground_state": {"method": "r²SCAN+rVV10", "program": "our DFT code", "energy_above_hull_meV_per_atom": 28, "magnetic_order": "none"}, "notes_on_the_results": {"notes": ["The remaining notes are on the crystal's structure and ground state.", "The ground state's band edges weren't searched for again with spin–orbit coupling, so its gap with that may be too wide."]}, "run_times": {"this_property": ["Our DFT code, r²SCAN+rVV10 single point with Bader charges (32 atoms, 75 k-points): 23 s on 16 vCPUs (AMD EPYC)."]}}